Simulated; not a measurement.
{"formula": "LaY3Se4", "space_group": "P6_3/mmc", "property": "relaxed structure and formation energy", "method": {"name": "r²SCAN+rVV10", "program": "dft"}, "notes": ["A learned potential took the relaxation's first steps, and DFT finished it. No distortion of lower symmetry was looked for, except any that an order of spins or orbitals brings, so the crystal may be unstable against one.", "The hull is built from a list of measured and predicted phases of these elements, in the same method. Most of those were relaxed by a learned potential and then loosely by DFT, which in a few left the potential's cell as it was.", "In our tests the cohesive energies of 22 transition metals missed by 0.4 eV per atom on average, and a compound carries its elements' errors in proportion.", "The states at the Fermi level are averaged over about 0.1 eV.", "A label such as Y1 counts that element's sites, in the structure's order.", "The formation energy is relative to double hcp La, hcp Y (ferromagnetic in r²SCAN+rVV10, unlike the real metal; the moments lower that metal by about 40 meV per Y atom) and trigonal Se.", "Our list of phases has no other structure of this formula, so none was compared."], "values": {"formation_energy_eV_per_atom": -2.096, "energy_above_hull_meV_per_atom": 8, "cohesive_energy_eV_per_atom": 5.6, "band_gap_eV": 0.0, "states_at_fermi_level_per_eV_per_atom": 0.49, "unenhanced_sommerfeld_coefficient_mJ_per_K2_per_mol_of_atoms": 1.17, "density_g_per_cm3": 6.05, "volume_Å3_per_atom": 24.76, "magnetic_order": "none", "dimensions_of_bonding": 3, "is_polar": false, "nearest_neighbours_Å": {"Y–Se": 2.86, "La–Se": 3.05}, "neighbours": {"La": "6 Se at 3.05 Å [LaSe₆ trigonal prism]", "Y1": "6 Se at 2.88 Å [YSe₆ octahedron]", "Y2": "6 Se (3 at 2.86 and 3 at 2.88 Å) [YSe₆ octahedron]", "Se1": "3 Y at 2.86 Å and 3 La at 3.05 Å", "Se2": "6 Y at 2.88 Å"}, "lowest_mixture_of_other_formulas": [{"formula": "LaY2Se3", "space_group": "P-3m1", "share_of_atoms": 0.75, "formation_energy_eV_per_atom": -2.124, "structure_is_from": "OQMD"}, {"formula": "YSe", "space_group": "Fm-3m", "share_of_atoms": 0.25, "formation_energy_eV_per_atom": -2.041, "structure_is_from": "the Materials Project"}], "energy_above_that_mixture_meV_per_atom": 8}, "structure": {"cell": {"a": 4.081, "c": 27.47}, "sites": [["La", "2c", "1/3", "2/3", 0.25], ["Y", "2a", 0, 0, 0], ["Y", "4f", "1/3", "2/3", 0.6201], ["Se", "4e", 0, 0, 0.1793], ["Se", "4f", "1/3", "2/3", 0.06]], "relaxed_in": "r²SCAN+rVV10", "before_relaxation": {"source": "a calculated one from the Alexandria database", "space_group": "P6_3/mmc", "cell": {"a": 4.109, "c": 27.577}, "sites": [["La", "2c", "1/3", "2/3", 0.25], ["Y", "2a", 0, 0, 0], ["Y", "4f", "1/3", "2/3", 0.6209], ["Se", "4e", 0, 0, 0.1803], ["Se", "4f", "1/3", "2/3", 0.0603]]}}, "notes_on_the_results": {"notes": ["Through its 6 Se, La shares edges with 6 La and 6 Y, and corners with 6 Y. Through its 6 Se, Y1 shares edges with 12 Y, and corners with 6 Y (Y–Se–Y 180°). Through its 6 Se, Y2 shares edges with 3 La and 9 Y, and corners with 3 La and 3 Y (Y–Se–Y 180°).", "The relaxed crystal is itself among the listed phases, one from Alexandria.", "Weak moments appear on a coarse mesh of k-points, but not on the finest."], "on_the_method": {"known_error": "On compounds with a large volume per atom in our tests, it missed measured formation enthalpies by 0.06 eV per atom and volumes by 1.7% on average. Its competing phases and elements may have used any of our builds. Put on one zero, their energies agreed within 0.13 meV per atom in nine of ten, but about one magnetic run in fifty ended in another state."}}, "run_times": {"relaxation_and_ground_state": ["The learned potential PET-MAD, first guess at the structure, which DFT may not use (16 atoms): 11 s on 4 vCPUs (AMD EPYC).", "r²SCAN+rVV10 single point, 9 runs (16 atoms): from 13 s (162 k-points, light settings) to 2.8 min (288 k-points, spin-polarised) on 4 vCPUs, summing to 9.6 min.", "r²SCAN+rVV10 single point (32 atoms, 100 k-points, spin-polarised, light settings): 76 s on 16 vCPUs (AMD EPYC).", "r²SCAN+rVV10 relaxation (16 atoms, 162 k-points, spin-polarised, 4 steps): 98 s on 4 vCPUs (Intel Xeon 6975P-C).", "r²SCAN+rVV10 single point with band energies (16 atoms, 200 k-points, bands at 78 k-points): 78 s on 4 vCPUs (Intel Xeon 6975P-C).", "Together these used 71 vCPU-minutes."]}}